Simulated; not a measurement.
{"formula": "Cs4CaCd3Br12", "space_group": "Im-3m", "property": "effective masses", "method": {"name": "r²SCAN+rVV10 without spin–orbit coupling or phonons, as the bare bands' conductivity masses, averaged over each edge's carriers at 300 K", "program": "The DFT code and BoltzTraP2 26.3.1", "known_error": "In our tests against HSE06 with spin–orbit coupling, r²SCAN's mean masses were 8% off for the electrons of 12 semiconductors and 13% off for the holes of nine, which were mostly too light."}, "notes": ["The distance to the next band is the least at one k-point, among the states within 0.1 eV of the edge.", "The calculated cell is nearly 4 copies of a smaller one. That folds the bands, so the next band can be the same one, brought from another wavevector.", "The remaining notes are on the crystal's structure and ground state.", "The gap of a halide in r²SCAN+rVV10 is typically 25 to 35% too narrow, by our tests."], "values": {"electron_mass_mₑ": 0.29, "electron_density_of_states_mass_mₑ": 0.28, "effective_density_of_conduction_states_at_300_K_per_cm3": 3.8e+18, "distance_to_the_next_conduction_band_eV": 2.8, "hole_mass_mₑ": 1.6, "hole_density_of_states_mass_mₑ": 1.8, "effective_density_of_valence_states_at_300_K_per_cm3": 6e+19, "distance_to_the_next_valence_band_eV": 0.0}, "structure": {"cell": {"a": 11.065}, "sites": [["Cs", "8c", 0.25, 0.25, 0.25], ["Ca", "2a", 0, 0, 0], ["Cd", "6b", 0, 0.5, 0.5], ["Br", "12d", 0.25, 0, 0.5], ["Br", "12e", 0.2545, 0, 0]], "relaxed_in": "r²SCAN+rVV10", "starting_structure": "a calculated one from the Alexandria database"}, "ground_state": {"method": "r²SCAN+rVV10", "program": "dft", "energy_above_hull_meV_per_atom": 15, "magnetic_order": "none"}, "run_times": {"this_property": ["r²SCAN+rVV10 single point with band energies, 6 runs (20 atoms, 3×3×3 k-mesh): from 9 s (bands at 11 k-points) to 69 s (bands at 320 k-points) on 16 vCPUs (Intel Xeon), summing to 3.2 min.", "BoltzTraP2, band interpolation and Boltzmann transport (20 atoms, 13 bands, 128 irreducible k-points): 9 s on 4 vCPUs (AMD EPYC).", "Together these used 52 vCPU-minutes."]}}